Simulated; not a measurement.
{"formula": "Zr3Ru2Cu", "space_group": "P4/mmm", "property": "relaxed structure and formation energy", "method": {"name": "r²SCAN", "program": "dft", "known_error": "On alloys and other crystals with few anions or none in our tests, it missed measured formation enthalpies by 0.05 eV per atom and volumes by 1.5% on average. Its competing phases and elements may have used any of our builds. Put on one zero, their energies agreed within 0.13 meV per atom in nine of ten, but about one magnetic run in fifty ended in another state."}, "notes": ["A learned potential took the relaxation's first steps, and DFT finished it. No distortion of lower symmetry was looked for, except any that an order of spins or orbitals brings, so the crystal may be unstable against one.", "The hull is built from a list of measured and predicted phases of these elements, in the same method. Most of those were relaxed by a learned potential and then loosely by DFT, which in a few left the potential's cell as it was.", "In our tests the cohesive energies of 22 transition metals missed by 0.4 eV per atom on average, and a compound carries its elements' errors in proportion.", "The states at the Fermi level are averaged over about 0.1 eV.", "A label such as Zr1 counts that element's sites, in the structure's order.", "The formation energy is relative to ω-Zr (lower in r²SCAN than its usual form), hcp Ru and fcc Cu.", "Our list of phases has no other structure of this formula, so none was compared."], "structure": {"cell": {"a": 3.244, "c": 9.87}, "sites": [["Zr", "1a", 0, 0, 0], ["Zr", "2g", 0, 0, 0.3319], ["Ru", "2h", 0.5, 0.5, 0.1668], ["Cu", "1d", 0.5, 0.5, 0.5]], "relaxed_in": "r²SCAN", "before_relaxation": {"source": "a calculated one from the Alexandria database", "space_group": "P4/mmm", "cell": {"a": 3.262, "c": 9.954}, "sites": [["Zr", "1a", 0, 0, 0], ["Zr", "2g", 0, 0, 0.3319], ["Ru", "2h", 0.5, 0.5, 0.1666], ["Cu", "1d", 0.5, 0.5, 0.5]]}}, "values": {"formation_energy_eV_per_atom": -0.508, "energy_above_hull_meV_per_atom": 26, "cohesive_energy_eV_per_atom": 6.1, "band_gap_eV": 0.0, "states_at_fermi_level_per_eV_per_atom": 0.55, "unenhanced_sommerfeld_coefficient_mJ_per_K2_per_mol_of_atoms": 1.3, "density_g_per_cm3": 8.62, "volume_Å3_per_atom": 17.31, "magnetic_order": "none", "dimensions_of_bonding": 3, "is_polar": false, "nearest_neighbours_Å": {"Zr–Ru": 2.81, "Zr–Cu": 2.83}, "neighbours": {"Zr1": "8 Ru at 2.82 Å and 6 Zr (4 at 3.24 and 2 at 3.28 Å)", "Zr2": "4 Ru at 2.81 Å, 4 Cu at 2.83 Å and 6 Zr (4 at 3.24, 1 at 3.28 and 1 at 3.32 Å)", "Ru": "8 Zr (4 at 2.81 and 4 at 2.82 Å), 5 Ru (4 at 3.24 and 1 at 3.29 Å) and 1 Cu at 3.29 Å", "Cu": "8 Zr at 2.83 Å, 4 Cu at 3.24 Å and 2 Ru at 3.29 Å"}, "lowest_mixture_of_other_formulas": [{"formula": "ZrRu", "space_group": "Pm-3m", "share_of_atoms": 0.667, "formation_energy_eV_per_atom": -0.72, "structure_is_from": "the Materials Project"}, {"formula": "Zr7Cu10", "space_group": "Cmce", "share_of_atoms": 0.218, "formation_energy_eV_per_atom": -0.183, "structure_is_from": "the Materials Project"}, {"formula": "Zr2Cu", "space_group": "I4/mmm", "share_of_atoms": 0.115, "formation_energy_eV_per_atom": -0.128, "structure_is_from": "the Materials Project"}], "energy_above_that_mixture_meV_per_atom": 26}, "notes_on_the_results": {"notes": ["No lower state came from starting with parallel or opposed spins."]}, "run_times": {"relaxation_and_ground_state": ["The learned potential PET-MAD, first guess at the structure, which DFT may not use (6 atoms): 11 s on 4 vCPUs (AMD EPYC).", "r²SCAN single point, 13 runs: from 7 s (6 atoms, 324 k-points, light settings) to 28 s (12 atoms, 192 k-points, spin-polarised, light settings) on 4 vCPUs (AMD EPYC), summing to 3.2 min.", "r²SCAN relaxation (6 atoms, 384 k-points, 6 steps): 15 s on 4 vCPUs (AMD EPYC).", "r²SCAN single point with band energies (6 atoms, 432 k-points, bands at 205 k-points): 17 s on 4 vCPUs (AMD EPYC).", "Together these used 16 vCPU-minutes."]}}